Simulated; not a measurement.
{"formula": "Ni2FeTe6", "space_group": "C2/m", "property": "relaxed structure and formation energy", "method": {"name": "r²SCAN+rVV10", "program": "dft", "known_error": "On layered crystals in our tests, it missed measured formation enthalpies by 0.08 eV per atom and volumes by 1.9% on average. Its competing phases and elements may have used any of our builds. Put on one zero, their energies agreed within 0.13 meV per atom in nine of ten, but about one magnetic run in fifty ended in another state."}, "notes": ["A learned potential took the relaxation's first steps, and DFT finished it. No distortion of lower symmetry was looked for, except any that an order of spins or orbitals brings, so the crystal may be unstable against one.", "The values with spin–orbit coupling rest on a further run, with no atom moved and the spins started along c. All the others leave it out.", "The hull is built from a list of measured and predicted phases of these elements, in the same method. Most of those were relaxed by a learned potential and then loosely by DFT, which in a few left the potential's cell as it was.", "In our tests the cohesive energies of 22 transition metals missed by 0.4 eV per atom on average, and a compound carries its elements' errors in proportion.", "The states at the Fermi level are averaged over about 0.1 eV.", "A label such as Te1 counts that element's sites, in the structure's order.", "The formation energy is relative to ferromagnetic fcc Ni, ferromagnetic bcc Fe and trigonal Te.", "Our list of phases has no other structure of this formula, so none was compared.", "r²SCAN+rVV10 can give a metal moments that are too large, or that the real one lacks, and can choose the wrong order."], "values": {"formation_energy_eV_per_atom": -0.166, "energy_above_hull_meV_per_atom": 31, "cohesive_energy_eV_per_atom": 3.47, "band_gap_eV": 0.0, "states_at_fermi_level_per_eV_per_atom": 0.43, "unenhanced_sommerfeld_coefficient_mJ_per_K2_per_mol_of_atoms": 1.01, "density_g_per_cm3": 7.52, "volume_Å3_per_atom": 23.04, "magnetic_order": "antiferromagnetic", "kind_of_order_is_decided_in_this_method": true, "net_moment_μB_per_formula_unit": 0.0, "formation_energy_with_spin_orbit_eV_per_atom": -0.167, "band_gap_with_spin_orbit_eV": 0.0, "states_at_fermi_level_with_spin_orbit_per_eV_per_atom": 0.42, "dimensions_of_bonding": 2, "is_polar": false, "nearest_neighbours_Å": {"Fe–Te": 2.56, "Ni–Te": 2.56}, "neighbours": {"Ni": "6 Te at 2.56 to 2.61 Å [NiTe₆ octahedron, angles 83 to 97°]", "Fe": "6 Te (2 at 2.56 and 4 at 2.59 Å) [FeTe₆ octahedron, angles 84 to 96°]", "Te1": "1 Fe at 2.56 Å and 2 Ni at 2.58 Å", "Te2": "3 Ni (2 at 2.56 and 1 at 2.59 Å)", "Te3": "2 Fe at 2.59 Å and 1 Ni at 2.61 Å"}, "shortest_distances_of_other_pairs_Å": {"Ni–Ni": 3.8, "Fe–Fe": 3.8, "Ni–Fe": 3.85}, "lowest_mixture_of_other_formulas": [{"formula": "NiTe2", "space_group": "P-3m1", "share_of_atoms": 0.667, "formation_energy_eV_per_atom": -0.245, "structure_is_from": "the Materials Project"}, {"formula": "FeTe2", "space_group": "Pnnm", "share_of_atoms": 0.333, "formation_energy_eV_per_atom": -0.103, "structure_is_from": "the Materials Project"}], "energy_above_that_mixture_meV_per_atom": 31}, "structure": {"cell": {"a": 12.909, "b": 3.801, "c": 8.517, "beta": 96.96}, "sites": [["Ni", "4i", 0.3321, 0, 0.6683], ["Fe", "2a", 0, 0, 0], ["Te", "4i", 0.0323, 0, 0.3026], ["Te", "4i", 0.3017, 0, 0.3619], ["Te", "4i", 0.3631, 0, 0.9764]], "relaxed_in": "r²SCAN+rVV10", "before_relaxation": {"source": "a calculated one from the Alexandria database", "space_group": "C2/m", "cell": {"a": 12.585, "b": 3.86, "c": 8.647, "beta": 98.8}, "sites": [["Ni", "4i", 0.3324, 0, 0.6686], ["Fe", "2a", 0, 0, 0], ["Te", "4i", 0.0284, 0, 0.2959], ["Te", "4i", 0.3043, 0, 0.3625], ["Te", "4i", 0.3646, 0, 0.9771]]}}, "notes_on_the_results": {"notes": ["Through its 6 Te, Ni shares edges with 4 Ni and 2 Fe. Through its 6 Te, Fe shares edges with 4 Ni and 2 Fe.", "The strongest bonds, judged by their lengths, form layers, and the shortest contact between those is Te–Te at 3.47 Å."]}, "run_times": {"relaxation_and_ground_state": ["The learned potential PET-OMat, first guess at the structure, which DFT may not use (9 atoms): 13 s on 4 vCPUs (AMD EPYC).", "r²SCAN+rVV10 single point (9 atoms, 48 k-points, spin-polarised): 21 s on 4 vCPUs (AMD EPYC).", "r²SCAN+rVV10 single point, 17 runs (light settings): from 8 s (9 atoms, 225 k-points) to 82 s (18 atoms, 144 k-points, spin-polarised) on 16 vCPUs, summing to 8.4 min.", "r²SCAN+rVV10 relaxation, 7 runs (spin-polarised): from 48 s (9 atoms, 200 k-points, 8 steps) to 3.4 min (18 atoms, 240 k-points, 5 steps) on 16 vCPUs (AMD EPYC), summing to 10 min.", "r²SCAN+rVV10 single point with band energies (18 atoms, 216 k-points, bands at 169 k-points, spin-polarised): 84 s on 16 vCPUs (AMD EPYC).", "r²SCAN+rVV10 single point with density of states (18 atoms, 48 k-points, 384-point k-mesh for the density of states, spin-polarised): 42 s on 16 vCPUs (AMD EPYC).", "r²SCAN+rVV10+SOC single point with density of states (18 atoms, 48 k-points, 384-point k-mesh for the density of states): 2.2 min on 16 vCPUs (AMD EPYC).", "Together these used 6.1 vCPU-hours."]}}